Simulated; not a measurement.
{"formula": "CaMgPtIn", "space_group": "Amm2", "property": "electric field gradients and quadrupole couplings", "method": {"name": "r²SCAN", "program": "dft", "known_error": "These runs use's own PAW data, which differ from the ground state's."}, "notes": ["The gradients are for atoms at rest. Vzz is the tensor's principal value of largest size. A coupling is the size of eQVzz/h, for the isotope's tabulated quadrupole moment Q (Stone, IAEA, INDC(NDS)-0833, 2021). A site's number counts its element's sites in the structure's order.", "Spin–orbit coupling is left out, which can move the gradients at and beside Pt and In. In our tests it moved some heavy elements' by next to nothing, and Bi's in Bi₂Se₃ by over half."], "caution": "Some of these results are doubtful; see the notes after them.", "structure": {"cell": {"a": 8.21, "b": 4.223, "c": 10.366}, "sites": [["Ca", "2a", 0, 0, 0], ["Ca", "2b", 0.5, 0, 0.124], ["Mg", "4c", 0.1945, 0, 0.7166], ["Pt", "2a", 0, 0, 0.283], ["Pt", "2b", 0.5, 0, 0.8371], ["In", "4c", 0.2985, 0, 0.4143]], "relaxed_in": "r²SCAN", "starting_structure": "a calculated one from the Open Quantum Materials Database"}, "values": {"sites": {"Ca1": {"Vzz_1e21_V_per_m2": -3.15, "asymmetry": 0.9, "isotope": "43Ca", "quadrupole_coupling_size_MHz": 3.11, "highest_NQR_line_MHz": 0.607}, "Ca2": {"Vzz_1e21_V_per_m2": 3.19, "asymmetry": 0.88, "isotope": "43Ca", "quadrupole_coupling_size_MHz": 3.14, "highest_NQR_line_MHz": 0.617}, "Mg": {"Vzz_1e21_V_per_m2": 1.15, "asymmetry": 0.82, "isotope": "25Mg", "quadrupole_coupling_size_MHz": 5.52, "highest_NQR_line_MHz": 1.5}, "Pt1": {"Vzz_1e21_V_per_m2": -18.5, "asymmetry": 0.63, "Vzz_axis": "along a"}, "Pt2": {"Vzz_1e21_V_per_m2": 19.8, "asymmetry": 0.48, "Vzz_axis": "along c (towards a neighbouring Ca)"}, "In": {"Vzz_1e21_V_per_m2": -2.72, "asymmetry": 0.74, "isotope": "115In", "quadrupole_coupling_size_MHz": 50.9, "highest_NQR_line_MHz": 8.09}}}, "ground_state": {"method": "r²SCAN", "program": "dft", "energy_above_hull_meV_per_atom": 13, "magnetic_order": "none"}, "notes_on_the_results": {"notes": ["By Löwdin's projections in the DFT code, Pt1's d orbitals hold 9.32 electrons, and dxy + dx²−y² − (dxz + dyz)/2 − dz² is +0.06, with z along the axis of Vzz; Pt2's d orbitals hold 9.22 electrons, and dxy + dx²−y² − (dxz + dyz)/2 − dz² is −0.10, with z along the axis of Vzz. These counts move charge from anions to cations, so they compare only between sites with like neighbours, and to about 0.03 electron. A positive imbalance makes Vzz more positive, but uneven p orbitals, which aren't counted, often outweigh it.", "The gradient at Pt1 and Pt2 is what is left of large parts that cancel.", "At Ca1, Ca2, Mg and In, a coarser mesh of k-points may change the gradient by up to a quarter, or by 0.04 × 10²¹ V/m² where it is small.", "We haven't compared a gradient at Pt1 and Pt2 with measurement, so the known error doesn't cover it.", "Where the asymmetry is near 1, Vzz's sign and axis say little.", "The remaining notes are on the crystal's structure and ground state.", "The crystal lies 13 meV per atom above another structure of this formula, one from OQMD in space group Cmc2_1."]}, "run_times": {"this_property": ["r²SCAN single point with electric field gradients (8 atoms, 2,240 k-points): 3.6 min on 4 vCPUs (Intel Xeon).", "r²SCAN single point with electric field gradients on a coarser k-mesh as a check (8 atoms, 1,024 k-points): 40 s on 4 vCPUs (Intel Xeon).", "r²SCAN single point (8 atoms, 480 k-points): 37 s on 4 vCPUs (AMD EPYC).", "Together these used 20 vCPU-minutes."]}}